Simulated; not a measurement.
{"formula": "Cu2CdGeSe4", "space_group": "Pmn2_1", "property": "elastic stiffness", "method": {"name": "r²SCAN, from the stresses under strains of about 1% with the atoms relaxed, at 0 K", "program": "dft", "known_error": "In our tests of r²SCAN on semiconductors and insulators without moments, the bulk modulus was typically 6% from the measured one (167 crystals), and the shear modulus 4%, mostly too high (57). The strained cells have tetrahedra with Blöchl's correction."}, "notes": ["The constants are the independent ones, in Voigt's notation, with x along a and y in the plane of a and b.", "The first three moduli are a polycrystal's, as Hill's means of Reuss's and Voigt's bounds, and they give the sound speeds and the Debye temperature. The hydrostatic bulk modulus is a single crystal's, in the limit of zero pressure. The minimum conductivity is Cahill's estimate of what vibrations alone would carry in the same solid fully disordered, at high temperature, and isn't the crystal's.", "An elastically stable crystal can still have unstable vibrations.", "The remaining notes are on the crystal's structure and ground state.", "r²SCAN puts Cu's and Ag's filled d levels too high, so such a compound's gap is typically 0.6 to 1.1 eV too narrow, and can close."], "structure": {"cell": {"a": 8.102, "b": 6.891, "c": 6.62}, "sites": [["Cu", "4b", 0.2486, 0.1723, 0], ["Cd", "2a", 0, 0.3446, 0.4961], ["Ge", "2a", 0, 0.6745, 0.995], ["Se", "2a", 0, 0.3389, 0.8984], ["Se", "2a", 0, 0.7048, 0.3575], ["Se", "4b", 0.2336, 0.8463, 0.8627]], "relaxed_in": "r²SCAN", "starting_structure": "a calculated one from the Open Quantum Materials Database"}, "values": {"bulk_modulus_GPa": 63.2, "shear_modulus_GPa": 24.7, "young_modulus_GPa": 65.6, "poisson_ratio": 0.33, "elastically_stable": true, "elastic_constants_GPa": {"C11": 99.1, "C12": 50.2, "C13": 40.2, "C22": 94.7, "C23": 37.9, "C33": 119, "C44": 20.2, "C55": 21.5, "C66": 23.5}, "density_g_per_cm3": 5.64, "hydrostatic_bulk_modulus_GPa": 63.1, "bulk_modulus_bounds_GPa": [63.1, 63.3], "shear_modulus_bounds_GPa": [24.1, 25.3], "universal_anisotropy_index": 0.26, "bulk_over_shear_modulus": 2.56, "young_moduli_along_x_y_z_GPa": [68.6, 66.3, 98.2], "linear_compressibilities_along_x_y_z_per_TPa": [5.16, 5.91, 4.78], "longitudinal_sound_speed_km_per_s": 4.13, "transverse_sound_speed_km_per_s": 2.09, "mean_sound_speed_km_per_s": 2.35, "debye_temperature_K": 245, "minimum_lattice_thermal_conductivity_W_per_m_K": 0.57}, "measured": ["Measured: density 5.638 g/cm³ (β, orthorhombic)."], "ground_state": {"method": "r²SCAN", "program": "dft", "energy_above_hull_meV_per_atom": 6, "magnetic_order": "none"}, "run_times": {"this_property": ["r²SCAN relaxation in a fixed cell for the elastic constants, 6 runs (16 atoms, 900 k-points): from 93 s (5 steps) to 2.0 min (6 steps) on 16 vCPUs, summing to 11 min."]}}